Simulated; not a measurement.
{"formula": "Ca2TeO5", "space_group": "C2/c", "property": "relaxed structure and formation energy", "method": {"name": "r²SCAN", "program": "dft", "known_error": "On oxides and halides in our tests, it missed measured formation enthalpies by 0.07 eV per atom and volumes by 1% on average. Its competing phases and elements may have used any of our builds. Put on one zero, their energies agreed within 0.13 meV per atom in nine of ten, but about one magnetic run in fifty ended in another state."}, "notes": ["A learned potential took the relaxation's first steps, and DFT finished it. No distortion of lower symmetry was looked for, except any that an order of spins or orbitals brings, so the crystal may be unstable against one.", "The values with spin–orbit coupling rest on a further run, with no atom moved. All the others leave it out.", "The hull is built from a list of measured and predicted phases of these elements, in the same method. Most of those were relaxed by a learned potential and then loosely by DFT, which in a few left the potential's cell as it was.", "A label such as O1 counts that element's sites, in the structure's order.", "The formation energy is relative to fcc Ca, trigonal Te and O₂ molecules.", "The gap in r²SCAN is typically 20 to 30% too narrow, by our tests."], "structure": {"cell": {"a": 12.021, "b": 5.632, "c": 7.229, "beta": 123.25}, "sites": [["Ca", "8f", 0.1566, 0.48, 0.4923], ["Te", "4a", 0, 0, 0], ["O", "4e", 0, 0.84, 0.25], ["O", "8f", 0.0559, 0.3009, 0.1358], ["O", "8f", 0.1813, 0.0907, 0.6264]], "relaxed_in": "r²SCAN", "before_relaxation": {"source": "a calculated one from the Open Quantum Materials Database", "space_group": "C2/c", "cell": {"a": 12.028, "b": 5.609, "c": 7.231, "beta": 123.51}, "sites": [["Ca", "8f", 0.1574, 0.4824, 0.4919], ["Te", "4a", 0, 0, 0], ["O", "4e", 0, 0.8333, 0.25], ["O", "8f", 0.0573, 0.3037, 0.1394], ["O", "8f", 0.183, 0.093, 0.628]]}}, "values": {"formation_energy_eV_per_atom": -2.339, "energy_above_hull_meV_per_atom": 40, "cohesive_energy_eV_per_atom": 4.92, "band_gap_eV": 3.38, "gap_is_direct": false, "least_direct_gap_eV": 3.58, "density_g_per_cm3": 4.67, "volume_Å3_per_atom": 12.79, "magnetic_order": "none", "formation_energy_with_spin_orbit_eV_per_atom": -2.33, "band_gap_with_spin_orbit_eV": 3.39, "least_direct_gap_with_spin_orbit_eV": 3.58, "dimensions_of_bonding": 3, "is_polar": false, "nearest_neighbours_Å": {"Te–O": 1.89, "Ca–O": 2.33}, "neighbours": {"Ca": "7 O at 2.33 to 2.67 Å", "Te": "6 O (2 at 1.89, 2 at 1.91 and 2 at 2.02 Å) [TeO₆ octahedron, angles 84 to 96°]", "O1": "2 Te at 2.02 Å (127° apart) and 2 Ca at 2.67 Å", "O2": "1 Te at 1.89 Å and 3 Ca (1 at 2.33, 1 at 2.39 and 1 at 2.41 Å)", "O3": "1 Te at 1.91 Å and 3 Ca (1 at 2.35, 1 at 2.43 and 1 at 2.55 Å)"}, "shortest_distances_of_other_pairs_Å": {"Ca–Ca": 3.39}, "lowest_mixture_of_other_formulas": [{"formula": "Ca5Te3O14", "space_group": "Cmce", "share_of_atoms": 0.688, "formation_energy_eV_per_atom": -2.271, "structure_is_from": "the Materials Project"}, {"formula": "Ca3TeO6", "space_group": "P2_1/c", "share_of_atoms": 0.312, "formation_energy_eV_per_atom": -2.618, "structure_is_from": "the Materials Project"}], "energy_above_that_mixture_meV_per_atom": 40}, "notes_on_the_results": {"notes": ["Through its 7 O, Ca shares a face with 1 Ca, edges with 4 Ca and 2 Te, and corners with 2 Ca and 4 Te. Through its 6 O, Te shares edges with 4 Ca, and corners with 8 Ca and 2 Te (Te–O–Te 127°).", "Another structure of this formula, one built by analogy with a form of Ca₂UO₅, in space group P2_1/c, lies 38 meV per atom below the crystal. That structure has a formation energy of −2.377 eV per atom and 13.1 Å³ per atom, and is listed with 32 atoms in its primitive cell. On its own mesh of k-points, that structure's gap is 3.4 eV in r²SCAN.", "No moments survive from a start with parallel spins.", "The band gap is indirect, from the zone-boundary point k = (1, 0, 0) to Γ. The least direct gap lies at Γ. Here k is in the reciprocal axes of the conventional cell."]}, "run_times": {"relaxation_and_ground_state": ["The learned potential PET-MAD, first guess at the structure, which DFT may not use (16 atoms): 13 s on 4 vCPUs (AMD EPYC).", "r²SCAN single point, 2 runs (16 atoms): 8 s (36 k-points) and 15 s (48 k-points, spin-polarised) on 4 vCPUs (AMD EPYC).", "r²SCAN single point (16 atoms, 192 k-points): 7 s on 16 vCPUs (AMD EPYC).", "r²SCAN relaxation (16 atoms, 48 k-points, 6 steps): 6 s on 16 vCPUs (AMD EPYC).", "r²SCAN single point with band energies (16 atoms, 48 k-points, bands at 78 k-points): 8 s on 16 vCPUs (Intel Xeon).", "r²SCAN single point with band energies (16 atoms, 48 k-points, bands at 18 k-points): 13 s on 4 vCPUs (AMD EPYC).", "r²SCAN+SOC single point with band energies (16 atoms, 36 k-points, bands at 11 k-points): 9 s on 16 vCPUs (AMD EPYC).", "Together these used 11 vCPU-minutes."]}}